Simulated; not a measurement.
{"formula": "YIn", "space_group": "P4/mmm", "property": "altermagnetism and spin splitting", "method": {"name": "r²SCAN", "program": "dft", "known_error": "Its classing of a given order agreed with a second analysis for all 137 antiferromagnets in our tests, so it is as sure as the calculated order and structure."}, "caution": "The crystal's structure or ground state is in some doubt; see the notes after the results.", "values": {"is_altermagnet": false, "largest_spin_moment_within_a_sphere_μB": 0.21}, "structure": {"cell": {"a": 3.467, "c": 4.386}, "sites": [["Y", "1a", 0, 0, 0], ["In", "1d", 0.5, 0.5, 0.5]], "relaxed_in": "r²SCAN", "starting_structure": "a calculated one from the Materials Project"}, "ground_state": {"method": "r²SCAN", "program": "dft", "energy_above_hull_meV_per_atom": 8, "magnetic_order": "antiferromagnetic"}, "notes_on_the_results": {"notes": ["In the calculated order, spins are parallel out to 3.47 Å, and opposed in all of the Y–Y pairs at 4.39 Å and in none at 4.90 Å. The real crystal's pattern can be another.", "It isn't an altermagnet, since a translation takes one spin's atoms to the other's, which makes the two spins' bands the same at every k-point. None of the orders that were searched is one.", "The remaining notes are on the crystal's structure and ground state.", "The crystal lies 8 meV per atom above another structure of this formula, one built by analogy with a form of YAl, in space group Cmcm.", "DFT often gives a metal weak moments that the real one lacks, so this one's may not be real."]}}